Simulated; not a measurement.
{"material": "amorphous Tm₀.₈Ta₀.₂O₁.₇ on monolayer MoS₂", "family": "amorphous insulators on monolayer channels", "design": {"channel": "MoS2", "host": "Tm", "guest": "Ta", "share": 0.2, "nitrogen": 0}, "what": "one periodic stack of amorphous Tm₀.₈Ta₀.₂O₁.₇ and monolayer MoS₂, with two interfaces", "formula": "Mo12Ta8Tm32H8O72S24", "method": "A stack is periodic, with one perfect trigonal prismatic sheet of 12 formula units between the two faces of a film of the insulator. The film was melted and quenched alone by the learned potential PET-MAD, with every mass set to 25 u, and four hydrogens on each face, which extra anions balance (two H₂O in an oxide). Restraints kept it within 21 Å, the anions apart, and each hydrogen on an anion near its face. That potential, with D3's dispersion, laid the sheet on the film and set the stack's height. Then r²SCAN+rVV10 relaxed its atoms for up to about eight steps at Γ, and r²SCAN at one other k-point lined up the sheet and the film's middle by the potentials at their atoms. The insulator's edges are medians over 6 cells of the glass alone, which PET-MAD quenched and r²SCAN relaxed. They are from PBE0 with 1/ε∞ of exact exchange, in one snapshot of PET-MAD's zero-point and 300 K vibrations. The sheet is cut from the 2H crystal, as r²SCAN+rVV10 relaxes that. Its edges are the free sheet's in HSE06, each moved as spin–orbit coupling moves r²SCAN's. The code is our DFT code, but for the crystal, the spin–orbit shifts and the glass's ε∞, which are VASP's.", "check_against_measurements": {"summary": "This method failed its check, against 20 barriers for holes by photoemission on MoS₂ and WS₂ of one or more layers. A change of insulator was 1.31 eV off (root mean square), where 0.5 was allowed and predicting no change gives 1.28. The values were 1.0 eV off, and the worst, one each of TiO₂ and ZnO, 2.5 eV. Three changes of channel on silica were 0.95 eV off, against 0.57. Six conduction edges by internal photoemission were from 0.4 eV too low to 1.4 eV too high. These figures are from before hydrogen was tethered to the anions in the melt. The channel's gap, which the barrier for electrons subtracts, is unchecked, as are the density, the permittivity and the bonds.", "properties": {}}, "known_limit": "Where our DFT code holds a lanthanide's 4f shell in the core, it uses pslibrary's PAW files with an added f projector. That projector was set by agreement with VASP, so a repeat in VASP isn't wholly independent.", "caveats": ["The barriers rest on the dipoles of the film's faces, which the potential and the assumed amount of hydrogen set, and the standard errors leave that out. The potential feels no long-range field, and nothing keeps a film unpolarised. So a stack's barriers are for the film's middle, between faces whose own can differ by 2 eV. An insulator that is grown on a sheet may meet it quite differently, and its screening of the sheet's gap isn't included.", "A stack has a gap if r²SCAN gives it over 0.3 eV at its one k-point. The others are averaged in, and the mean is unsound if they are the majority.", "The learned potential treated Tm as Lu. DFT has Tm with its 4f shell in the core, so the edges leave out any 4f levels.", "By our own rule, a cell is partly crystallised if its cations' strongest Bragg peak is over half a perfect crystal's. Glassy ones have 0.15 to 0.4 of it, and some lie between.", "The hybrid's gaps of these glasses can miss those of real films by about 2 eV either way. Silica's is 9.9 eV against a measured 8.9 (Afanas'ev and Stesmans, 2000).", "The quick quench leaves defects in some films, such as molecules of water, or silicon with under four anions."], "this_stack": {"electron_barrier_ev": 3.429, "hole_barrier_ev": 0.332, "r2scan_gap_at_one_k_point_ev": 1.516}, "mean_of_all_stacks": {"electron_barrier_ev": 3.018, "hole_barrier_ev": 0.741, "percent_with_a_gap": 100.0}, "partly_crystallised": false, "strongest_bragg_peak_of_the_cations": 0.436, "closest_pair_across_without_hydrogen": {"atoms": "S–O", "angstrom": 3.12}, "hydrogens_on_no_anion": 0, "oxygens_with_two_or_more_hydrogens": 0, "quench_ps": 15.3, "structure_from_learned_potential": {"lattice_angstrom": [[11.0, 0.0, 0.0], [-5.5, 9.526, 0.0], [0.0, 0.0, 24.858]], "sites_fractional": [["Mo", 0.1588, 0.6535, 0.0716], ["S", 0.8271, 0.3219, 0.0097], ["S", 0.8261, 0.3217, 0.1351], ["Mo", 0.3263, 0.9885, 0.0721], ["S", 0.9924, 0.6544, 0.0096], ["S", 0.9931, 0.6529, 0.1346], ["Mo", 0.1607, 0.1557, 0.0726], ["S", 0.8263, 0.8218, 0.0097], ["S", 0.8241, 0.8214, 0.1342], ["Mo", 0.3262, 0.489, 0.0721], ["S", 0.994, 0.1562, 0.0111], ["S", 0.9938, 0.1561, 0.1348], ["Mo", 0.4942, 0.8226, 0.0719], ["S", 0.1594, 0.4882, 0.0094], ["S", 0.16, 0.4892, 0.1349], ["Mo", 0.4949, 0.3226, 0.0718], ["S", 0.1591, 0.9881, 0.01], ["S", 0.1574, 0.987, 0.1349], ["Mo", 0.6592, 0.6543, 0.0719], ["S", 0.3269, 0.322, 0.0096], ["S", 0.3288, 0.3235, 0.1343], ["Mo", 0.8256, 0.9886, 0.0723], ["S", 0.4931, 0.6553, 0.0094], ["S", 0.493, 0.6557, 0.1345], ["Mo", 0.6618, 0.1554, 0.0721], ["S", 0.3264, 0.822, 0.0095], ["S", 0.3248, 0.8208, 0.1331], ["Mo", 0.8261, 0.4873, 0.0722], ["S", 0.494, 0.1547, 0.0096], ["S", 0.4954, 0.1555, 0.1342], ["Mo", 0.9916, 0.82, 0.0723], ["S", 0.6607, 0.4889, 0.0094], ["S", 0.6604, 0.4889, 0.1345], ["Mo", 0.9931, 0.3233, 0.0726], ["S", 0.6608, 0.9893, 0.0094], ["S", 0.6603, 0.9893, 0.1352], ["O", 0.8883, 0.1014, 0.7711], ["Ta", 0.1886, 0.4761, 0.6295], ["Tm", 0.3982, 0.7117, 0.32], ["O", 0.174, 0.5724, 0.2793], ["O", 0.8699, 0.1651, 0.5253], ["O", 0.4884, 0.369, 0.4327], ["O", 0.5646, 0.8739, 0.8006], ["Tm", 0.4616, 0.7019, 0.7382], ["Tm", 0.5428, 0.9682, 0.6087], ["O", 0.7777, 0.3608, 0.4999], ["O", 0.518, 0.0988, 0.5493], ["O", 0.9242, 0.7644, 0.2459], ["O", 0.7306, 0.228, 0.743], ["O", 0.0102, 0.3213, 0.6511], ["O", 0.6226, 0.8051, 0.3132], ["O", 0.6778, 0.539, 0.488], ["O", 0.049, 0.3787, 0.4513], ["O", 0.3212, 0.7864, 0.7394], ["Tm", 0.2433, 0.1313, 0.7408], ["Tm", 0.8622, 0.3275, 0.5751], ["O", 0.6356, 0.4166, 0.6903], ["Tm", 0.3418, 0.1656, 0.4063], ["O", 0.3268, 0.0992, 0.4974], ["O", 0.4089, 0.1063, 0.7669], ["O", 0.1775, 0.8649, 0.2967], ["O", 0.6105, 0.6263, 0.5927], ["Ta", 0.2179, 0.4528, 0.4148], ["Tm", 0.779, 0.9374, 0.504], ["Tm", 0.1548, 0.6903, 0.5437], ["Tm", 0.093, 0.991, 0.2726], ["O", 0.5112, 0.2504, 0.326], ["Ta", 0.0179, 0.2288, 0.8177], ["O", 0.2104, 0.2638, 0.4347], ["Tm", 0.1895, 0.8035, 0.3847], ["O", 0.5868, 0.8702, 0.677], ["O", 0.8491, 0.7386, 0.6445], ["O", 0.2434, 0.6249, 0.3896], ["O", 0.4026, 0.8972, 0.3552], ["Tm", 0.7752, 0.1986, 0.4461], ["O", 0.0332, 0.6376, 0.7236], ["O", 0.3519, 0.2307, 0.6725], ["O", 0.8576, 0.9818, 0.6542], ["Tm", 0.8084, 0.637, 0.5566], ["O", 0.2555, 0.836, 0.4701], ["Ta", 0.0807, 0.3608, 0.2789], ["O", 0.6483, 0.8621, 0.5764], ["O", 0.705, 0.1747, 0.6364], ["Ta", 0.717, 0.3245, 0.3153], ["Tm", 0.3389, 0.1225, 0.5909], ["O", 0.6148, 0.9817, 0.4739], ["O", 0.1202, 0.9529, 0.6959], ["O", 0.4208, 0.5247, 0.3668], ["Tm", 0.4698, 0.6611, 0.5387], ["Tm", 0.0954, 0.2471, 0.5131], ["O", 0.4305, 0.8482, 0.2496], ["O", 0.8947, 0.8553, 0.5475], ["O", 0.3146, 0.5693, 0.7989], ["O", 0.8363, 0.1042, 0.385], ["O", 0.3162, 0.5073, 0.6867], ["Tm", 0.8456, 0.5652, 0.6819], ["O", 0.887, 0.5257, 0.6037], ["O", 0.1212, 0.3385, 0.3496], ["Tm", 0.0191, 0.9512, 0.6219], ["O", 0.0883, 0.4567, 0.5566], ["Tm", 0.2032, 0.817, 0.6773], ["O", 0.1868, 0.2529, 0.7921], ["Tm", 0.0319, 0.0948, 0.386], ["O", 0.1448, 0.1223, 0.5681], ["Ta", 0.6965, 0.7922, 0.6434], ["O", 0.9809, 0.6861, 0.4954], ["O", 0.6069, 0.6536, 0.6983], ["O", 0.9075, 0.3837, 0.2825], ["O", 0.9841, 0.0399, 0.4691], ["O", 0.3942, 0.8098, 0.5443], ["O", 0.7575, 0.5011, 0.2898], ["O", 0.5285, 0.1381, 0.4374], ["O", 0.1433, 0.9647, 0.4111], ["O", 0.6144, 0.7327, 0.4706], ["O", 0.2184, 0.6598, 0.6277], ["O", 0.9597, 0.1644, 0.2648], ["Tm", 0.846, 0.5473, 0.4327], ["O", 0.1542, 0.8679, 0.5846], ["Tm", 0.0972, 0.9345, 0.4971], ["Tm", 0.4008, 0.9289, 0.8041], ["O", 0.3171, 0.458, 0.584], ["Tm", 0.741, 0.7025, 0.3053], ["O", 0.5026, 0.3322, 0.5802], ["O", 0.2367, 0.3709, 0.2452], ["O", 0.7164, 0.6249, 0.3864], ["O", 0.6543, 0.1363, 0.2876], ["O", 0.7731, 0.3494, 0.3868], ["O", 0.3235, 0.14, 0.2404], ["O", 0.2205, 0.7912, 0.8395], ["O", 0.2201, 0.1552, 0.3325], ["Tm", 0.3839, 0.3399, 0.289], ["Tm", 0.768, 0.0239, 0.3082], ["Tm", 0.5507, 0.2017, 0.6974], ["O", 0.9848, 0.6406, 0.3658], ["O", 0.9737, 0.1452, 0.8859], ["Tm", 0.0043, 0.6221, 0.2836], ["Tm", 0.1429, 0.6182, 0.7914], ["O", 0.3622, 0.525, 0.4708], ["O", 0.0108, 0.3915, 0.8136], ["Ta", 0.5528, 0.5639, 0.4284], ["Tm", 0.5609, 0.3087, 0.503], ["Tm", 0.4777, 0.4476, 0.6477], ["O", 0.5466, 0.5469, 0.2589], ["Tm", 0.8399, 0.1478, 0.6918], ["O", 0.9153, 0.9299, 0.3238], ["O", 0.4004, 0.0092, 0.6514], ["Ta", 0.4451, 0.982, 0.4871], ["Tm", 0.4185, 0.0174, 0.2873], ["H", 0.384, 0.8048, 0.2165], ["H", 0.3415, 0.15, 0.2023], ["H", 0.5163, 0.5809, 0.229], ["H", 0.8919, 0.7379, 0.2095], ["H", 0.6649, 0.9355, 0.8006], ["H", 0.2902, 0.4721, 0.8001], ["H", 0.7662, 0.2613, 0.7783], ["H", 0.9865, 0.1583, 0.9244]]}, "structure_after_r2scan": {"lattice_angstrom": [[11.0, 0.0, 0.0], [-5.5, 9.526, 0.0], [0.0, 0.0, 24.858]], "sites_fractional": [["Mo", 0.1202, 0.6056, 0.0704], ["S", 0.7884, 0.2733, 0.0081], ["S", 0.7871, 0.2724, 0.1341], ["Mo", 0.2872, 0.939, 0.0704], ["S", 0.9533, 0.6062, 0.0081], ["S", 0.9542, 0.6052, 0.1339], ["Mo", 0.1216, 0.1065, 0.0707], ["S", 0.7872, 0.7722, 0.0081], ["S", 0.7851, 0.7719, 0.1332], ["Mo", 0.287, 0.44, 0.0707], ["S", 0.9543, 0.1066, 0.0091], ["S", 0.9542, 0.1055, 0.1338], ["Mo", 0.4543, 0.7733, 0.0705], ["S", 0.12, 0.4389, 0.0078], ["S", 0.1205, 0.4399, 0.134], ["Mo", 0.4544, 0.2729, 0.0702], ["S", 0.1202, 0.9391, 0.0079], ["S", 0.1217, 0.9405, 0.1339], ["Mo", 0.6197, 0.605, 0.0708], ["S", 0.2874, 0.2734, 0.0075], ["S", 0.2877, 0.2745, 0.1327], ["Mo", 0.7868, 0.9391, 0.0707], ["S", 0.4538, 0.6062, 0.0078], ["S", 0.4533, 0.6065, 0.1336], ["Mo", 0.6221, 0.1059, 0.0705], ["S", 0.2872, 0.7724, 0.0074], ["S", 0.2861, 0.7717, 0.1326], ["Mo", 0.7868, 0.4389, 0.071], ["S", 0.4547, 0.1057, 0.0076], ["S", 0.4556, 0.1051, 0.1327], ["Mo", 0.954, 0.7729, 0.0711], ["S", 0.621, 0.4394, 0.0078], ["S", 0.6198, 0.4384, 0.1339], ["Mo", 0.9542, 0.2733, 0.0714], ["S", 0.6212, 0.9394, 0.0075], ["S", 0.6211, 0.9394, 0.1338], ["O", 0.9354, 0.1254, 0.7661], ["Ta", 0.1988, 0.49, 0.6313], ["Tm", 0.4115, 0.7312, 0.318], ["O", 0.1892, 0.59, 0.2741], ["O", 0.8807, 0.1819, 0.5246], ["O", 0.4991, 0.3831, 0.4328], ["O", 0.5766, 0.883, 0.8029], ["Tm", 0.4731, 0.7162, 0.7393], ["Tm", 0.5547, 0.9834, 0.6095], ["O", 0.7918, 0.3788, 0.4992], ["O", 0.5315, 0.1149, 0.55], ["O", 0.9389, 0.7808, 0.244], ["O", 0.7165, 0.2011, 0.7502], ["O", 0.0198, 0.3352, 0.6533], ["O", 0.6345, 0.8228, 0.3076], ["O", 0.6891, 0.5543, 0.4874], ["O", 0.0622, 0.3961, 0.4491], ["O", 0.3341, 0.8032, 0.7428], ["Tm", 0.2489, 0.1494, 0.7426], ["Tm", 0.8725, 0.3421, 0.5757], ["O", 0.6502, 0.4296, 0.6918], ["Tm", 0.3526, 0.1782, 0.4084], ["O", 0.3386, 0.1124, 0.4979], ["O", 0.4103, 0.1172, 0.7677], ["O", 0.1891, 0.8778, 0.2967], ["O", 0.6223, 0.6405, 0.5931], ["Ta", 0.2308, 0.4676, 0.4131], ["Tm", 0.7916, 0.9536, 0.505], ["Tm", 0.1646, 0.7044, 0.5458], ["Tm", 0.1064, 0.0063, 0.2735], ["O", 0.5272, 0.2699, 0.3236], ["Ta", 0.0404, 0.2489, 0.8186], ["O", 0.2226, 0.2794, 0.4341], ["Tm", 0.2031, 0.8182, 0.3854], ["O", 0.6006, 0.8876, 0.6787], ["O", 0.8602, 0.7545, 0.6449], ["O", 0.2589, 0.6405, 0.3865], ["O", 0.4163, 0.9149, 0.3537], ["Tm", 0.7844, 0.2123, 0.445], ["O", 0.0466, 0.6565, 0.7266], ["O", 0.3649, 0.2454, 0.6743], ["O", 0.8677, 0.996, 0.654], ["Tm", 0.8195, 0.6515, 0.557], ["O", 0.2675, 0.8498, 0.4709], ["Ta", 0.0973, 0.3781, 0.2762], ["O", 0.659, 0.8755, 0.5772], ["O", 0.7165, 0.192, 0.638], ["Ta", 0.7307, 0.3409, 0.3138], ["Tm", 0.3506, 0.1379, 0.5923], ["O", 0.6253, 0.9947, 0.4738], ["O", 0.1317, 0.9693, 0.6966], ["O", 0.4351, 0.5363, 0.3644], ["Tm", 0.4807, 0.675, 0.5391], ["Tm", 0.1083, 0.2649, 0.5133], ["O", 0.4325, 0.8644, 0.2447], ["O", 0.9068, 0.8701, 0.548], ["O", 0.3286, 0.5869, 0.802], ["O", 0.8509, 0.1211, 0.3837], ["O", 0.3262, 0.52, 0.6888], ["Tm", 0.8597, 0.5833, 0.6831], ["O", 0.9038, 0.5443, 0.6042], ["O", 0.1395, 0.3547, 0.3465], ["Tm", 0.031, 0.9668, 0.6224], ["O", 0.0999, 0.4681, 0.558], ["Tm", 0.2178, 0.8352, 0.6797], ["O", 0.2175, 0.2824, 0.8018], ["Tm", 0.0437, 0.1073, 0.3873], ["O", 0.1573, 0.1387, 0.5684], ["Ta", 0.7073, 0.8057, 0.644], ["O", 0.9925, 0.701, 0.4959], ["O", 0.6173, 0.6666, 0.6989], ["O", 0.9234, 0.3989, 0.281], ["O", 0.9973, 0.0572, 0.4702], ["O", 0.4054, 0.8254, 0.5461], ["O", 0.7752, 0.5192, 0.2881], ["O", 0.5414, 0.1541, 0.4381], ["O", 0.1515, 0.977, 0.4116], ["O", 0.6283, 0.7474, 0.4712], ["O", 0.2262, 0.6728, 0.63], ["O", 0.9777, 0.1823, 0.2602], ["Tm", 0.8583, 0.5613, 0.4328], ["O", 0.1656, 0.8829, 0.5861], ["Tm", 0.1079, 0.9476, 0.4978], ["Tm", 0.4188, 0.9493, 0.8069], ["O", 0.3315, 0.4771, 0.5859], ["Tm", 0.7537, 0.7176, 0.3049], ["O", 0.5149, 0.3474, 0.5812], ["O", 0.257, 0.3912, 0.2432], ["O", 0.7286, 0.6393, 0.3857], ["O", 0.6672, 0.1527, 0.285], ["O", 0.7852, 0.3638, 0.3852], ["O", 0.3312, 0.1546, 0.2401], ["O", 0.2401, 0.8094, 0.8436], ["O", 0.2341, 0.1667, 0.3332], ["Tm", 0.3959, 0.3627, 0.2946], ["Tm", 0.785, 0.0424, 0.3064], ["Tm", 0.5587, 0.213, 0.6995], ["O", 0.9996, 0.6541, 0.3659], ["O", 0.9675, 0.1494, 0.8839], ["Tm", 0.0173, 0.6376, 0.2835], ["Tm", 0.1574, 0.6363, 0.7942], ["O", 0.3751, 0.5417, 0.4693], ["O", 0.024, 0.4062, 0.813], ["Ta", 0.5662, 0.5788, 0.429], ["Tm", 0.5732, 0.3233, 0.5036], ["Tm", 0.4896, 0.4624, 0.6491], ["O", 0.5649, 0.561, 0.2562], ["Tm", 0.8477, 0.1567, 0.6929], ["O", 0.925, 0.9456, 0.3225], ["O", 0.4125, 0.024, 0.6526], ["Ta", 0.4568, 0.9964, 0.4882], ["Tm", 0.4316, 0.0379, 0.287], ["H", 0.3468, 0.8037, 0.2255], ["H", 0.3542, 0.1727, 0.2025], ["H", 0.5198, 0.5958, 0.2325], ["H", 0.8951, 0.7463, 0.2095], ["H", 0.6765, 0.9447, 0.8027], ["H", 0.3063, 0.4899, 0.8034], ["H", 0.7619, 0.2524, 0.7823], ["H", 0.9782, 0.1607, 0.9222]]}, "definitions": "The barrier for holes is the channel's valence edge less the insulator's, and that for electrons is the insulator's conduction edge less the channel's. By our own rule, the glass's valence edge passes over one filled level for every 20 anions, which in oxides usually puts it 0.2 to 0.7 eV under the highest, and with nitrogen can put it further. Its conduction edge passes over up to as many empty levels that are spread over fewer than ten atoms.", "run_times": ["r²SCAN and HSE06 on the channel in our DFT code, 2 runs (3 to 12 atoms): 8 to 30 s each on 16 vCPUs (AMD EPYC, Intel Xeon).", "melt, quench and vibrations of the glass with PET-MAD, 6 runs (97 atoms): 732 to 1,465 s each on 4 vCPUs (AMD EPYC, Intel Xeon).", "r²SCAN relaxation of the glass in our DFT code, 6 runs (97 atoms): 130 to 481 s each on 16 vCPUs (AMD EPYC, Intel Xeon).", "levels of the glass in our DFT code, once with HSE06 and twice with dielectric-dependent PBE0, 6 runs (97 atoms): 181 to 296 s each on 16 vCPUs (AMD EPYC).", "melt and quench of the film with PET-MAD, 16 runs (120 atoms): 711 to 1,988 s each on 4 vCPUs (AMD EPYC, Intel Xeon).", "relaxation of the sheet on the film with PET-MAD and D3, 16 runs (156 atoms): 234 to 1,237 s each on 4 vCPUs (AMD EPYC, Intel Xeon).", "r²SCAN+rVV10 relaxation of the stack in our DFT code, 16 runs (156 atoms): 74 to 177 s each on 16 vCPUs (AMD EPYC, Intel Xeon)."]}